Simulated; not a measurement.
{"formula": "Cs3Co2F9", "space_group": "C2/c", "property": "band gap", "method": {"name": "HSE06, without phonons or spin–orbit coupling", "program": "dft", "known_error": "In our tests on 44 magnetic insulators of 3d metals, HSE06 missed the measured gap, mostly an edge of absorption, by 0.7 eV on average, and was usually too wide."}, "notes": ["HSE06's band edges were sought on its k-mesh, at points where the ground state's bands lie at or near their edges, and where its own levels pointed to a narrower gap. So a place that symmetry doesn't fix is usually taken from those bands, and is only rough.", "Excitations within a partly filled d shell can absorb light far below this gap.", "Coordinates of k are in the reciprocal axes of the conventional cell.", "The remaining notes are on the crystal's structure and ground state.", "r²SCAN+U can choose the wrong magnetic order, or give one to a crystal that really has none.", "With a U, an order of the d orbitals can distort a crystal far more than it really does."], "caution": "The crystal's structure or ground state is in some doubt; see the notes after the results.", "structure": {"cell": {"a": 11.609, "b": 10.949, "c": 7.966, "beta": 94.43}, "sites": [["Cs", "4e", 0, 0.0874, 0.25], ["Cs", "8f", 0.1721, 0.4239, 0.0945], ["Co", "8f", 0.0969, 0.2516, 0.653], ["F", "4e", 0, 0.6116, 0.25], ["F", "8f", 0.0655, 0.1826, 0.8812], ["F", "8f", 0.0751, 0.3208, 0.4441], ["F", "8f", 0.1596, 0.1022, 0.5867], ["F", "8f", 0.2298, 0.3173, 0.7543]], "relaxed_in": "r²SCAN+U (U = 2.3 eV on Co)", "starting_structure": "a calculated one from the Alexandria database"}, "values": {"band_gap_eV": 3.96, "gap_type": "direct", "valence_top_at": "near k = (0, 0.44, 0)", "conduction_bottom_at": "near k = (0, 0.44, 0)", "least_direct_gap_eV": 3.96, "sizes_of_the_largest_moments_within_atomic_spheres_μB": {"Co": 3.12, "F": 0.16}}, "ground_state": {"method": "r²SCAN+U", "program": "dft", "energy_above_hull_meV_per_atom": 10, "band_gap_eV": 2.35, "magnetic_order": "ferromagnetic", "kind_of_order_is_decided_in_this_method": false}, "notes_on_the_results": {"notes": ["Both edges belong to the minority spin.", "The valence bands are as high at Γ, to within 0.01 eV.", "The conduction bands are as low at the zone-boundary point k = (1, 0, 0), to within 0.01 eV.", "The remaining notes are on the crystal's structure and ground state.", "The crystal's relaxation began in space group R-3c with 28 atoms in the primitive cell, and didn't keep that symmetry.", "The magnetic order is undecided, since the lowest states are too close to rank with confidence."]}, "run_times": {"this_property": ["HSE06 single point with band energies (28 atoms, 18 k-points, bands at 5 k-points, spin-polarised): 2.8 min on 16 vCPUs (Intel Xeon)."]}}